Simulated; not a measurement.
{"film": "Mo", "face": "Mo(110)", "precursor": "Mo(CH2CHCHCH2)3", "co_reactants": ["HI", "H2"], "about": "A calculated cycle of thermal atomic layer deposition (ALD), in growth on one face of the film itself, so it says nothing of nucleation on another material. Its values are calculated, and use a measurement only where they say so. The precursor and the process may never have been tried, and volatility wasn't calculated. * marks an adsorbed species, (g) a gas and (s) a solid. Formulas show which atoms are joined, and no multiple bonds.", "caveat": "In rev-vdW-DF2's tests of this slab with Cl, CO and an adatom, a finer k-mesh than the energies' moved an energy of adsorption by up to 0.03 eV (1.5%), a wider cell (where the site was the same) by 0.02 eV (0.8%), and more held layers by 0.02 eV (0.9%), where the percentages are of those energies' mean size.", "series": ["Thermal ALD on Mo(110) with HI and then H2, in which the metal's precursor changes", "Thermal ALD on Mo(110) from Mo(CH2CHCHCH2)3, in which the co-reactant changes", "Thermal ALD from Mo(CH2CHCHCH2)3 and HI and then H2, in which the film or its face changes"], "conditions": "Mo(CH2CHCHCH2)3 at 10 Pa for 2 s, then HI at 100 Pa for 10 s, then H2 at 100 Pa for 10 s, each followed by 5 s in vacuum.", "method": {"slab": "The slab was cut from the crystal at rev-vdW-DF2's lattice (a = 3.149 Å), and is 6.7 Å thick, with its lowest 50% of atoms held.", "dft": "Plane-wave PAW DFT in our DFT code. Each adsorbed fragment and each step was calculated alone on a slab about 11 to 14 Å wide. Learned potentials proposed poses and paths, and rev-vdW-DF2 gave the structures and the adsorbates' harmonic vibrations. r²SCAN+rVV10, optB88-vdW and RPBE are single points on those. optB88-vdW is close kin to rev-vdW-DF2, so their agreement shows little. RPBE has no dispersion, and can leave a molecule unbound on those structures, which acts as a false barrier to its landing, so its kinetics means little for bulky precursors.", "network": "The steps were listed by rule: the loss of each ligand, the scissions of small fragments, chosen transfers of H and of ligands, and the ways to volatile products. A step outside that list may be faster. A metal complex or silane that any of our cycles doses is taken only in the pose in which it lands, even where a step makes it on the face. Some have a form that is lower by 0.2 to about 2 eV, so such a step can be far too slow. A larger ligand breaks down only by the one or two routes that a rough search with the learned potential PET-MAD found easiest, and takes H in one order. That choice matters: for one Ru precursor, adding other cycles' carbon fragments cut the growth 7 to 600 times, and the precursor's own deposition thousands of times.", "rates": "Harmonic transition-state theory, on the adsorbates' own modes less a saddle's lowest, with those under 50 cm⁻¹ raised to that, and ideal gases with their full entropy. There's no tunnelling, and equivalent paths count once. Diffusion and a molecule's landing in its adsorbed state are assumed to have no barrier. An atom joins or leaves a solid, with no barrier, as a bare adatom. On a flat face a lone one usually lies well above the solid, so the last ligand may leave more easily at a real step or island. A metal atom can also do so with one of the face's O, as at a kink, and in a further run with one halogen. Either can give etching, which may or may not be real. Where DFT's layers of a compound film's own elements, or of Al or Zn, gather into islands, atoms also pass straight between those and the solids, which can speed etching as well as growth, though a step's values are a lone adatom's. Other atoms first have to leave theirs.", "simulation": "Our own mean-field rate equations, with 15 sites a nm² and nothing fitted to measurements, ran from the clean face for up to 100 cycles. Residues can go on building up for thousands, so even a growth that isn't marked as still changing may later fall, or stop. By-products never return, one with a metal, Si or B but no C or H leaves no faster than its vapour pressure in that functional allows (where it isn't also a reactant, and the calculated solids and 100 Pa of O2 can make it up; RPBE's is often many powers of ten above the others', and can give false etching), and the face keeps its structure. In a cycle, residues stay on top and block the face, and a solid that their chemical potentials favour is only noted. The precursor was also run by itself, on the steps that all its cycles on this face share, and once more with its metal's carbides, nitrides, oxides and phosphides free to grow and one atomic layer of the film within reach. Any carbon of its own can also become graphite, with no barrier, in a third such run, and in no other. In those three its own O, and its N except on a nitride, are crowded as its other fragments are. No other solid has a surface of its own, so the model can miss the growth of an oxide that ends a real window. The cycles ended sooner only where they repeated exactly, or were very slow to integrate. Any others are marked as still changing if their deposit varied by over 5% plus 0.005 atoms a nm² in the last 30, unless they swing. A swing's mean can depend on the time steps. Bare foreign adatoms that are under 1e-20 a site name no solid, unless the face also holds islands of them, or bare carbon chains.", "crowding": "A fragment's binding weakens as in DFT's layers of it, or of one with the same two or more atoms other than H, and steeply beyond the densest, which a small cell can make too sharp for a large ligand. Any other, and NH3, is raised by the layer's spreading pressure times its van der Waals footprint, and if it's volatile by at most its binding. Any attraction in DFT's layers is left out, unless single atoms gather into islands. A gas with a calculated vapour pressure counts as volatile above 1e-4 Pa, a sharp switch that can itself start or stop the growth. Only this cycle's own layers lend their curves, so another cycle on this face may crowd the same fragment differently. A molecule that may lie on top of the layer takes almost no room, so one that evaporates slowly can pile up past a layer. A metal complex's saddle is raised as its reactants are, and any other by the mean of its two sides. There are no hydrogen bonds between unlike species, so NH3 and H2O are hindered too much. In 5678 of our rev-vdW-DF2 calculations of a fragment or a saddle in a layer of another, made after this rule was chosen, the mean rise was 0.52 eV, and 0.80 eV by this rule, whose mean error was 0.50 eV (77% of the rises' mean size). 40% of those layers were of O, CO, Cl or F, and 75% on pure metals. A full layer can jam, since a step's products need their whole size in it, which can give a false lack of growth. Growth can be very sensitive to those sizes: making one residue 7% smaller cut one cycle's a hundredfold, and giving fragments that differ only in H their own sizes, in place of one, moved some onsets by over 200 K, in several functionals alike. The model also assumes that H crowds only H, that bare metal atoms crowd only each other, that a co-reactant's own O, N, halogen, Si, B, Al or Zn species crowd only each other (but for O beside a halide or oxide precursor), and that all the rest crowd each other. In DFT's layers those groups do crowd each other. The assumption stands in for a real layer's defects and for reactions on top of it, so the groups' amounts can add up to more than a real face holds. One further run has a single group. Where a layer was calculated in two cells, and its lone fragment binds more strongly in the wider one than in the narrower, that gain is left out, as is any smaller repulsion."}, "checks_against_measurements": ["This model missed our pass mark against published processes (70% of each outcome right, and temperatures within 50 K, better than guessing their median and 75% in order). So did an earlier version, whose cases guided its changes. It ran at its own doses, on flat faces, and is fitted to no case, but wasn't built blind to any. Growth counted, self-limited or not, at any temperature that the paper tried, unless one foreign solid stayed favoured. The figures are rev-vdW-DF2's. Its new cases are too few for a pass. Of 6 processes that grew the metal, it grew it in 3, but all of those are just old cases with one more dose. In 6 that grew an oxide or a nitride, it grew no metal, but nothing else either. For 7 precursors, its temperatures of decomposition were a mean 219 K from the published ones (42% of the absolute temperature; +162 K with its sign), or 120 K (23%; +40 K) if their carbon can become graphite, against 85 K for guessing their median. Many of the published ones are only upper bounds, and one is disputed. On the old cases, which are no test of the changes, it grew the metal in 19 of the 24 that did (RPBE in 4, and rev-vdW-DF2 in 2 if every adsorbate crowds every other), and wrongly in 3 of the 11 that didn't. It was off by 78 K (16%; +58 K) in 18 lowest reported temperatures of growth, against 47 K for guessing, and by 267 K (50%; +255 K) in 8 of decomposition, or 126 K (24%; +37 K) with graphite, against 86 K. Temperatures outside 50 to 650 °C count as those ends, and without graphite 9 of the 15 precursors didn't decompose below 650 °C. Most of the processes that grew the metal burn the ligands of Ru, Rh or Ir, and none confirms the model's growth from a chloride, or of a silicide or an aluminide.", "Against the tabulated enthalpies of 26 whole reactions of 12 precursors (halides, carbonyls and RuO₄), for each molecule of precursor, the mean absolute error was 1.57 eV (47% of the mean size) in rev-vdW-DF2, 1.59 (47%) in r²SCAN+rVV10, 1.94 (57%) in optB88-vdW and 1.76 (52%) in RPBE. Every one was too far uphill in every method, so the methods' spread doesn't show this error. VASP repeated three of them in all but RPBE, and was a further 0.05 to 0.36 eV uphill (2% to 13% of the error). In rev-vdW-DF2, 93 differences between them of over 0.3 eV (5.1 on average) were 15% off, and 95% had the right sign. So rev-vdW-DF2 missed our pass mark (0.5 eV and 15%). For 3 that burn two precursors' ligands, the mean absolute error was 5.53 eV (8.9% of the mean size) in rev-vdW-DF2, 4.46 (7.1%) in r²SCAN+rVV10, 5.67 (9.1%) in optB88-vdW and 4.88 (7.8%) in RPBE. So rev-vdW-DF2 missed our pass mark (the same).", "Against 15 barriers of small molecules on Ru, Rh, Ir and NiAl, derived from measurements (three are those of functionals that match molecular beams, one of them RPBE), the mean absolute error was 0.41 eV (46% of the mean size) in rev-vdW-DF2, 0.50 (55%) in r²SCAN+rVV10, 0.35 (39%) in optB88-vdW and 0.16 (18%) in RPBE. On average rev-vdW-DF2 put the 7 from the gas 0.56 eV (77%) too low, the 5 splittings on the surface 0.29 eV (31%) too low and the 3 recombinations 0.28 eV (22%) too high. In rev-vdW-DF2, 29 differences between them of over 0.2 eV (0.87 on average) were 58% off, and 86% had the right sign. So rev-vdW-DF2 missed our pass mark (0.2 eV and 25%, with differences under 50% off and 85% right in sign). RPBE met it. Trends between faces are barely tested. No measured case had a halogen, a precursor or a large ligand, or was on Mo or a silicide.", "Against 9 binding energies of H, O and small molecules on Ru, Rh and Ir, derived from measurements, the mean absolute error was 0.33 eV (29% of the mean size) in rev-vdW-DF2, 0.49 (43%) in r²SCAN+rVV10, 0.33 (29%) in optB88-vdW and 0.29 (25%) in RPBE. In rev-vdW-DF2, all of them were too strong. RPBE's error is mostly that of NH₃ and two alkanes, which it binds too weakly or not at all. In rev-vdW-DF2, 7 differences between them of over 0.2 eV (0.61 on average) were 25% off, and 100% had the right sign. So rev-vdW-DF2 missed our pass mark (0.2 eV and 25%, with differences under 50% off and 85% right in sign). Trends between faces are barely tested. No measured case had a halogen, a precursor or a large ligand, or was on Mo or a compound."], "this_network": {"fragments": 40, "steps": {"with a saddle": 47, "with an estimated top": 2, "dropped, since a fragment of theirs falls apart by itself": 2}, "layers": 8}, "how_steps_are_given": "Each functional's list is the reaction energy and the barrier (electronic, in eV), and log10 of the rate constant per second at 200, 300 and 400 °C. All are for the bare face, and count from reactants that lie apart, so crowding changes them. A rate is the constant times each reactant's coverage, and a landing's is for one site at its dose's pressure. The bonds and the prefactor are rev-vdW-DF2's, and the prefactor goes with the electronic barrier at 300 °C. The lists of fastest steps rank only scissions, chosen transfers and desorption, and not additions or most other reverse steps, which may be faster.", "cycle": {"simulation": "rev-vdW-DF2's at 400 °C", "outcome": "no growth of Mo, with solid C favoured", "route": "A closed route for one unit of film, which doesn't run at any useful rate. It's pieced together from the commonest steps in any of that simulation's cycles, with a preference for taking up a co-reactant and for ordinary by-products. On balance this route takes up no HI.", "net": {"reaction": "Mo(CH2CHCHCH2)3(g) + 3 H2(g) → Mo(s) + 6 C2H4(g)", "electronic energy, and free energy at 200, 300 and 400 °C with each gas at 1 bar, in eV": {"rev-vdW-DF2": [0.21, -1.81, -2.28, -2.73], "r²SCAN+rVV10": [0.22, -1.79, -2.26, -2.71], "optB88-vdW": [0.11, -1.9, -2.37, -2.83], "RPBE": [-1.33, -3.35, -3.82, -4.27]}, "agreement": "The functionals agree on the sign at 300 °C, where they differ by up to 1.56 eV, or 58% of its mean size.", "by_other_methods": {"about": "Enthalpy at 298 K, partly from measurement. The gases and the solid's free atoms are in each method, in Gaussians, with rev-vdW-DF2's vibrations. The atoms condense by their elements' measured enthalpies of sublimation (CRC Handbook, 2000), and a compound forms from its elements in rev-vdW-DF2. It has no spin–orbit coupling, whose lowering of a heavy atom would put deposition further downhill. No rate or simulation uses it. Against the tabulated enthalpies of 12 reductions of gaseous halides and oxides by H₂, the mean absolute error was 0.46 eV (20% of the mean size) in ωB97M-V, 0.55 (23%) in ωB97M(2) and 0.35 (15%) in CCSD(T). So ωB97M-V missed our pass mark (0.5 eV and 15%). On the 26 reactions by which the slabs' methods were checked, the mean absolute error was 0.72 eV (21% of the mean size) in ωB97M-V, 0.85 (25%) in ωB97M(2) and 0.32 (9.4%) in CCSD(T). On the 3 that burn ligands, the mean absolute error was 1.68 eV (2.7% of the mean size) in ωB97M-V, 1.68 (2.7%) in ωB97M(2) and 0.32 (2.1%) in CCSD(T) (on the 1 that gave a value). No scored case had Rh or Ir.", "enthalpy_at_25_°C_eV": {"CCSD(T)": -0.5, "ωB97M-V": -1.06, "ωB97M(2)": -0.09}}}, "doses": [{"dose": "Mo(CH2CHCHCH2)3", "sum": "Mo(CH2CHCHCH2)3(g) → Mo(s) + 9 H2(g) + 6 C2*", "steps": [{"step": "Mo(CH2CHCHCH2)3(g) → Mo(CH2CHCHCH2)3*", "rev-vdW-DF2": [-6.94, 0.0, 3.7, 3.7, 3.6], "r²SCAN+rVV10": [-7.72, 0.0, 3.7, 3.7, 3.6], "optB88-vdW": [-6.38, 0.0, 3.7, 3.7, 3.6], "RPBE": [-3.65, 0.0, 3.7, 3.7, 3.6]}, {"step": "Mo(CH2CHCHCH2)3* → Mo(CH2CHCHCH2)2(CH2CHCCH2)* + H*", "rev-vdW-DF2": [-0.38, 0.52, 9.1, 9.9, 10.4], "r²SCAN+rVV10": [-0.42, 0.56, 8.7, 9.5, 10.1], "optB88-vdW": [-0.37, 0.55, 8.8, 9.6, 10.2], "RPBE": [-0.36, 0.55, 8.7, 9.6, 10.2], "bonds_at_the_saddle": "C–H 1.65 Å", "log10_prefactor": 14.4}, {"step": "Mo(CH2CHCHCH2)2(CH2CHCCH2)* → Mo(CH2CHCHCH2)2* + CH2CHCCH2*", "rev-vdW-DF2": [-0.36, 0.3, 10.4, 10.9, 11.2], "r²SCAN+rVV10": [-0.39, 0.3, 10.4, 10.9, 11.2], "optB88-vdW": [-0.43, 0.33, 10.1, 10.6, 11.0], "RPBE": [-0.52, 0.31, 10.3, 10.8, 11.1], "bonds_at_the_saddle": "Mo–C 3.28 Å", "log10_prefactor": 13.5}, {"step": "Mo(CH2CHCHCH2)2* → Mo(CH2CHCHCH2)(CH2CHCCH2)* + H*", "rev-vdW-DF2": [-0.32, 0.59, 8.1, 9.0, 9.6], "r²SCAN+rVV10": [-0.41, 0.62, 7.7, 8.7, 9.4], "optB88-vdW": [-0.28, 0.63, 7.7, 8.6, 9.3], "RPBE": [-0.23, 0.64, 7.5, 8.5, 9.2], "bonds_at_the_saddle": "C–H 1.67 Å", "log10_prefactor": 14.1}, {"step": "Mo(CH2CHCHCH2)(CH2CHCCH2)* → Mo(CH2CHCHCH2)* + CH2CHCCH2*", "rev-vdW-DF2": [-0.36, 0.72, 5.9, 7.2, 8.2], "r²SCAN+rVV10": [-0.39, 0.86, 4.4, 6.0, 7.2], "optB88-vdW": [-0.34, 0.63, 6.8, 8.0, 8.9], "RPBE": [-0.48, 0.67, 6.5, 7.7, 8.6], "bonds_at_the_saddle": "Mo–C 2.54 Å", "log10_prefactor": 13.6}, {"step": "Mo(CH2CHCHCH2)* → Mo* + CH2CHCHCH2*", "rev-vdW-DF2": [0.05, 0.66, 5.9, 7.2, 8.2], "r²SCAN+rVV10": [0.04, 0.72, 5.4, 6.8, 7.8], "optB88-vdW": [0.04, 0.56, 7.0, 8.1, 8.9], "RPBE": [0.0, 0.56, 7.0, 8.2, 9.0], "bonds_at_the_saddle": "Mo–C 2.94 Å", "log10_prefactor": 13.1}, {"step": "CH2CHCHCH2* → CH2CHCCH2* + H*", "rev-vdW-DF2": [-0.56, 0.35, 10.6, 11.1, 11.4], "r²SCAN+rVV10": [-0.62, 0.37, 10.4, 10.9, 11.3], "optB88-vdW": [-0.55, 0.38, 10.3, 10.8, 11.2], "RPBE": [-0.54, 0.38, 10.3, 10.8, 11.2], "bonds_at_the_saddle": "C–H 1.64 Å", "log10_prefactor": 14.2}, {"step": "CH2CHCCH2* → CH2CHCCH* + H*", "times": "3", "rev-vdW-DF2": [-0.73, 0.28, 11.3, 11.6, 11.9], "r²SCAN+rVV10": [-0.81, 0.28, 11.3, 11.6, 11.9], "optB88-vdW": [-0.67, 0.34, 10.6, 11.1, 11.5], "RPBE": [-0.69, 0.31, 11.0, 11.4, 11.7], "bonds_at_the_saddle": "C–H 1.49 Å", "log10_prefactor": 14.1}, {"step": "CH2CHCCH* → CHCHCCH* + H*", "times": "3", "rev-vdW-DF2": [-0.33, 0.51, 9.1, 9.9, 10.4], "r²SCAN+rVV10": [-0.38, 0.54, 8.8, 9.6, 10.2], "optB88-vdW": [-0.33, 0.54, 8.7, 9.5, 10.1], "RPBE": [-0.28, 0.55, 8.7, 9.5, 10.1], "bonds_at_the_saddle": "C–H 1.61 Å", "log10_prefactor": 14.3}, {"step": "CHCHCCH* → C2H2* + CHC*", "times": "3", "rev-vdW-DF2": [-0.95, 0.41, 8.9, 9.6, 10.1], "r²SCAN+rVV10": [-1.09, 0.4, 9.0, 9.7, 10.2], "optB88-vdW": [-0.95, 0.46, 8.4, 9.2, 9.8], "RPBE": [-0.97, 0.46, 8.4, 9.2, 9.8], "bonds_at_the_saddle": "C–C 1.85 Å", "log10_prefactor": 13.2}, {"step": "C2H2* → CHC* + H*", "times": "3", "rev-vdW-DF2": [-0.03, 1.07, 3.5, 5.3, 6.5], "r²SCAN+rVV10": [-0.08, 1.12, 3.0, 4.8, 6.1], "optB88-vdW": [-0.01, 1.1, 3.2, 5.0, 6.3], "RPBE": [0.01, 1.12, 3.0, 4.9, 6.2], "bonds_at_the_saddle": "C–H 1.69 Å", "log10_prefactor": 14.7}, {"step": "CHC* → C2* + H*", "times": "6", "rev-vdW-DF2": [-0.15, 1.0, 3.8, 5.5, 6.6], "r²SCAN+rVV10": [-0.21, 1.02, 3.6, 5.3, 6.5], "optB88-vdW": [-0.14, 1.05, 3.3, 5.1, 6.3], "RPBE": [-0.1, 1.05, 3.3, 5.0, 6.3], "bonds_at_the_saddle": "C–H 1.39 Å", "log10_prefactor": 14.3}, {"step": "2 H* → H2*, with no saddle by assumption", "times": "9", "note": "Many starts of H2* fell apart as they relaxed on the learned potential PET-MAD, so the simulation lets it split and rejoin with no saddle, beside any path that has one. DFT didn't test that.", "reaction_energy_eV": {"rev-vdW-DF2": 1.01, "r²SCAN+rVV10": 1.13, "optB88-vdW": 0.99, "RPBE": 0.95}}, {"step": "H2* → H2(g)", "times": "9", "rev-vdW-DF2": [0.4, 0.4, 10.5, 11.1, 11.6], "r²SCAN+rVV10": [0.49, 0.49, 9.5, 10.3, 10.9], "optB88-vdW": [0.35, 0.35, 11.0, 11.6, 11.9], "RPBE": [0.21, 0.21, 12.6, 12.8, 13.0], "log10_prefactor": 14.7}, {"step": "Mo* → Mo(s)", "reaction_energy_eV": {"rev-vdW-DF2": -1.12, "r²SCAN+rVV10": -1.18, "optB88-vdW": -1.03, "RPBE": -0.99}}]}, {"dose": "H2", "sum": "12 H2(g) + 6 C2* → 6 C2H4(g)", "steps": [{"step": "H2(g) → H2*", "times": "12", "rev-vdW-DF2": [-0.4, 0.0, 5.8, 5.7, 5.7], "r²SCAN+rVV10": [-0.49, 0.0, 5.8, 5.7, 5.7], "optB88-vdW": [-0.35, 0.0, 5.8, 5.7, 5.7], "RPBE": [-0.21, 0.0, 5.8, 5.7, 5.7]}, {"step": "H2* → 2 H*, with no saddle by assumption", "times": "12", "note": "Many starts of H2* fell apart as they relaxed on the learned potential PET-MAD, so the simulation lets it split and rejoin with no saddle, beside any path that has one. DFT didn't test that.", "reaction_energy_eV": {"rev-vdW-DF2": -1.01, "r²SCAN+rVV10": -1.13, "optB88-vdW": -0.99, "RPBE": -0.95}}, {"step": "C2* + H* → CHC*", "times": "6", "rev-vdW-DF2": [0.15, 1.15, 1.3, 3.4, 4.9], "r²SCAN+rVV10": [0.21, 1.24, 0.4, 2.6, 4.2], "optB88-vdW": [0.14, 1.19, 0.9, 3.0, 4.6], "RPBE": [0.1, 1.15, 1.3, 3.4, 4.9], "bonds_at_the_saddle": "C–H 1.39 Å", "log10_prefactor": 13.5}, {"step": "CHC* + H* → C2H2*", "times": "6", "rev-vdW-DF2": [0.03, 1.1, 2.0, 4.1, 5.5], "r²SCAN+rVV10": [0.08, 1.2, 1.0, 3.2, 4.8], "optB88-vdW": [0.01, 1.11, 1.9, 4.0, 5.4], "RPBE": [-0.01, 1.1, 2.0, 4.1, 5.5], "bonds_at_the_saddle": "C–H 1.69 Å", "log10_prefactor": 13.8}, {"step": "C2H2* + H* → CH2CH*", "times": "6", "rev-vdW-DF2": [1.13, 1.17, -0.2, 2.1, 3.7], "r²SCAN+rVV10": [1.24, 1.27, -1.2, 1.3, 3.0], "optB88-vdW": [1.1, 1.16, -0.1, 2.2, 3.8], "RPBE": [1.1, 1.15, 0.1, 2.3, 3.9], "bonds_at_the_saddle": "C–H 1.18 Å", "log10_prefactor": 12.4}, {"step": "CH2CH* + H* → C2H4*", "times": "6", "rev-vdW-DF2": [0.47, 0.91, 3.4, 5.1, 6.3], "r²SCAN+rVV10": [0.52, 0.99, 2.6, 4.4, 5.8], "optB88-vdW": [0.44, 0.92, 3.3, 5.1, 6.3], "RPBE": [0.41, 0.89, 3.6, 5.3, 6.5], "bonds_at_the_saddle": "C–H 1.61 Å", "log10_prefactor": 13.1}, {"step": "C2H4* → C2H4(g)", "times": "6", "rev-vdW-DF2": [1.79, 1.79, -2.3, 1.1, 3.4], "r²SCAN+rVV10": [2.04, 2.04, -4.9, -1.0, 1.6], "optB88-vdW": [1.66, 1.66, -0.9, 2.2, 4.4], "RPBE": [0.95, 0.95, 6.7, 8.5, 9.7], "log10_prefactor": 16.9}]}]}, "competing_reactions": {"fastest_steps_of_each_reactant_and_ligand": {"Mo(CH2CHCHCH2)3*": [{"step": "Mo(CH2CHCHCH2)3* → Mo(CH2CHCHCH2)2(CH2CHCCH2)* + H*", "values": "as above"}, {"step": "Mo(CH2CHCHCH2)3* → Mo(CH2CHCHCH2)2* + CH2CHCHCH2*", "rev-vdW-DF2": [-0.17, 0.88, 4.5, 6.1, 7.3], "r²SCAN+rVV10": [-0.2, 0.94, 3.8, 5.6, 6.8], "optB88-vdW": [-0.26, 0.84, 4.9, 6.5, 7.6], "RPBE": [-0.35, 0.78, 5.6, 7.0, 8.0], "bonds_at_the_saddle": "Mo–C 3.18 Å", "log10_prefactor": 13.9}, {"step": "Mo(CH2CHCHCH2)3* → Mo(CH2CHCHCH2)3(g)", "rev-vdW-DF2": [6.94, 6.94, -58.4, -44.8, -35.3], "r²SCAN+rVV10": [7.72, 7.72, -66.8, -51.7, -41.1], "optB88-vdW": [6.38, 6.38, -52.4, -39.8, -31.0], "RPBE": [3.65, 3.65, -23.3, -15.8, -10.6], "log10_prefactor": 16.2}], "HI*": [{"step": "HI* → H* + I*", "rev-vdW-DF2": [-2.44, 0.02, 12.4, 12.4, 12.4], "r²SCAN+rVV10": [-2.66, 0.01, 12.4, 12.4, 12.4], "optB88-vdW": [-2.44, 0.03, 12.3, 12.3, 12.3], "RPBE": [-2.37, 0.04, 12.1, 12.1, 12.2], "bonds_at_the_saddle": "I–H 1.74 Å", "log10_prefactor": 12.5}, {"step": "HI* → HI(g)", "rev-vdW-DF2": [0.91, 0.91, 5.8, 7.4, 8.5], "r²SCAN+rVV10": [1.01, 1.01, 4.8, 6.6, 7.8], "optB88-vdW": [0.89, 0.89, 6.1, 7.6, 8.7], "RPBE": [0.32, 0.32, 12.2, 12.6, 12.9], "log10_prefactor": 15.4}], "H2*": [{"step": "H2* → 2 H*", "rev-vdW-DF2": [-1.01, 0.07, 12.9, 12.9, 13.0], "r²SCAN+rVV10": [-1.13, 0.05, 13.0, 13.1, 13.1], "optB88-vdW": [-0.99, 0.09, 12.7, 12.8, 12.8], "RPBE": [-0.95, 0.07, 12.9, 12.9, 12.9], "bonds_at_the_saddle": "H–H 1.02 Å", "log10_prefactor": 13.5}, {"step": "H2* → H2(g)", "values": "as above"}], "CH2CHCHCH2*": [{"step": "CH2CHCHCH2* → CH2CHCCH2* + H*", "values": "as above"}, {"step": "CH2CHCHCH2* → CH2CHCHCH2(g)", "rev-vdW-DF2": [2.9, 2.9, -13.1, -7.6, -3.7], "r²SCAN+rVV10": [3.27, 3.27, -17.0, -10.8, -6.5], "optB88-vdW": [2.67, 2.67, -10.7, -5.6, -2.0], "RPBE": [1.49, 1.49, 1.9, 4.8, 6.8], "log10_prefactor": 17.9}]}, "the_precursor_alone": {"about": "One dose and purge of the precursor on the clean face at 400 °C, in rev-vdW-DF2's simulation.", "gases_given_off_less_taken_up_per_nm2": {"H2(g)": 11, "Mo(CH2CHCHCH2)3(g)": -1.2, "CH2CHCHCH2(g)": 0.034}, "left_on_each_nm2": {"C2*": 6.7, "C*": 0.86}, "one_of_its_routes": "Mo(CH2CHCHCH2)3(g) → Mo(s) + 9 H2(g) + 6 C2*", "steps": [{"step": "Mo(CH2CHCHCH2)3(g) → Mo(CH2CHCHCH2)3*", "values": "as above"}, {"step": "Mo(CH2CHCHCH2)3* → Mo(CH2CHCHCH2)2(CH2CHCCH2)* + H*", "values": "as above"}, {"step": "Mo(CH2CHCHCH2)2(CH2CHCCH2)* → Mo(CH2CHCHCH2)2* + CH2CHCCH2*", "values": "as above"}, {"step": "Mo(CH2CHCHCH2)2* → Mo(CH2CHCHCH2)(CH2CHCCH2)* + H*", "values": "as above"}, {"step": "Mo(CH2CHCHCH2)(CH2CHCCH2)* → Mo(CH2CHCHCH2)* + CH2CHCCH2*", "values": "as above"}, {"step": "Mo(CH2CHCHCH2)* → Mo* + CH2CHCHCH2*", "values": "as above"}, {"step": "CH2CHCHCH2* → CH2CHCCH2* + H*", "values": "as above"}, {"step": "CH2CHCCH2* → CH2CHCCH* + H*", "times": "3", "values": "as above"}, {"step": "CH2CHCCH* → CHCHCCH* + H*", "times": "3", "values": "as above"}, {"step": "CHCHCCH* → C2H2* + CHC*", "times": "3", "values": "as above"}, {"step": "C2H2* → CHC* + H*", "times": "3", "values": "as above"}, {"step": "CHC* → C2* + H*", "times": "6", "values": "as above"}, {"step": "2 H* → H2*, with no saddle by assumption", "times": "9", "values": "as above"}, {"step": "H2* → H2(g)", "times": "9", "values": "as above"}, {"step": "Mo* → Mo(s)", "values": "as above"}]}, "by_thermodynamics": {"about": "Each reactant's most favourable overall reaction by itself or with the film, whatever its rate, among the calculated solids and this network's gases, by rev-vdW-DF2's free energy at 300 °C.", "Mo(CH2CHCHCH2)3": {"reaction": "23 Mo(s) + Mo(CH2CHCHCH2)3(g) → 12 Mo2C(s) + 9 H2(g)", "electronic energy, and free energy at 200, 300 and 400 °C with each gas at 1 bar, in eV": {"rev-vdW-DF2": [-8.27, -14.92, -15.85, -16.83], "r²SCAN+rVV10": [-6.87, -13.52, -14.46, -15.43], "optB88-vdW": [-7.61, -14.26, -15.19, -16.16], "RPBE": [-5.24, -11.89, -12.82, -13.8]}, "agreement": "The functionals agree on the sign at 300 °C, where they differ by up to 3.03 eV, or 21% of its mean size."}, "HI": {"reaction": "1/2 Mo(s) + HI(g) → 1/2 MoI2(s) + 1/2 H2(g)", "electronic energy, and free energy at 200, 300 and 400 °C with each gas at 1 bar, in eV": {"rev-vdW-DF2": [-0.92, -0.44, -0.35, -0.26], "r²SCAN+rVV10": [-1.01, -0.53, -0.44, -0.35], "optB88-vdW": [-1.03, -0.55, -0.46, -0.37], "RPBE": [-0.55, -0.06, 0.03, 0.12]}, "agreement": "The functionals disagree on the sign at 300 °C, where they differ by up to 0.49 eV, or 153% of its mean size."}, "H2": "none"}, "decomposition_in_the_gas": {"method": "Single points in Gaussian bases in our DFT code, on PBE0-D3(BJ) structures, for the single steps that a search with the learned potential OrbMol-v2 found likeliest. Saddles have transition-state theory's rates, and bonds that break without one a ceiling, from rejoining at every collision. The rates are for 10 Pa of the vapour in 100 Pa of N2, and are forward ones alone, so less is lost where the products rejoin. Surfaces, chains and routes of several steps aren't counted, and can be far faster. Against 5 measured rates of silanes' and aluminium alkyls' eliminations at high pressure, the rates were off by a mean factor of 18.1 in ωB97M-V, 19.8 in PBE0-D3(BJ) and 86.0 in r²SCAN-D4. As free-energy barriers, in ωB97M-V, 8 differences between them of over 0.2 eV (0.68 on average) were 29% off, and 100% had the right sign. So ωB97M-V missed our pass mark (tenfold, with differences under 50% off and 85% right in sign). No transition metal's rate was checked, nor the slowing at low pressure. These rates aren't in the simulation.", "Mo(CH2CHCHCH2)3": {"fastest_at_400_°C": "Mo(CH2CHCHCH2)3 → Mo(CH2CHCHCH2)2 + CH2CHCHCH2", "doubts": ["Some of these results are doubtful; see the notes after them."], "log10 of a ceiling on the calculated channels' forward rate per second at 200, 300 and 400 °C": {"ωB97M-V": [4.3, 6.0, 6.5], "PBE0-D3(BJ)": [4.0, 5.9, 6.5], "r²SCAN-D4": [4.0, 5.9, 6.5], "ωB97M(2)": [-1.0, 2.9, 5.4], "CCSD(T)": [1.0, 4.5, 6.1]}, "notes_on_the_results": {"doubts": ["The fastest channel, Mo(CH2CHCHCH2)3 → Mo(CH2CHCHCH2)2 + CH2CHCHCH2, needs a change of spin, so its real rate may be lower by many powers of ten.", "ωB97M-V's energy of Mo(CH2CHCHCH2)3 → Mo(CH2CHCHCH2)2 + CH2CHCHCH2 is 32 kJ/mol below CCSD(T)'s 198 (both electronic), so the main value is unsure.", "The energy of Mo(CH2CHCHCH2)3 → Mo(CH2CHCHCH2)2 + CH2CHCHCH2 by ωB97M(2) lies 47 kJ/mol outside the other functionals' 165 to 169 (all electronic). Either side may be wrong."]}}, "HI": {"fastest_at_400_°C": "HI → H + I", "log10 of a ceiling on the calculated channels' forward rate per second at 200, 300 and 400 °C": {"ωB97M-V": [-24.1, -18.8, -15.0], "PBE0-D3(BJ)": [-24.3, -18.9, -15.1], "r²SCAN-D4": [-24.6, -19.2, -15.3], "ωB97M(2)": [-24.9, -19.4, -15.6], "CCSD(T)": [-25.1, -19.6, -15.7]}}, "H2": {"fastest_at_400_°C": "H2 → 2 H", "log10 of a ceiling on the calculated channels' forward rate per second at 200, 300 and 400 °C": {"ωB97M-V": [-39.8, -31.6, -25.8], "PBE0-D3(BJ)": [-38.0, -30.1, -24.5], "r²SCAN-D4": [-39.4, -31.3, -25.6], "ωB97M(2)": [-39.8, -31.6, -25.8], "CCSD(T)": [-40.2, -31.9, -26.1]}}}}, "simulated_growth": {"about": "Simulated every 25 °C. Growth is the metal's atoms a nm² in the last cycle, and counts from 0.15. It's unlimited, as in chemical vapour deposition, if it's over 30 or if a dose of the precursor by itself still deposits over a quarter as much after 200 to 1,900 s of it, on the shared steps, which lack any traps or routes that this cycle's add. That deposit may then still be changing, by tenfold or more. What one reactant deposits otherwise is named at about that share, and etching is a net loss of the metal. Such rates assume an endless supply of gas. Self-limited growth needn't be saturated, since the cycle may clear the residues that stop a reactant by itself. A window is where growth is self-limited, the metal's share of the deposit is within 9 at.% of the film's, the precursor doesn't go on depositing with its residues, and no foreign solid is named. One is named only if it's favoured at the end of every dose (in unlimited growth, of the precursor's), among the elements and the incomplete set of compounds, nearly all binary, that were calculated. The face also has to hold over one atom a nm² of each of its foreign elements, even if only in whole ligands, so a solid may be favoured within a window too. Of several, the one that gains most for each of its atoms is named, though another may be more stable. Wherever growth passed those tests as self-limited, up to five cycles were also run with the precursor's dose 100 times as long, and likewise with that of any co-reactant with Al or Zn. The precursor's part of a deposit is its metal, and that co-reactant's is all the rest. Unless that part was then under 4.5 atoms a nm², or under 7.5 times the usual growth, whole runs followed with the dose 10 and 100 times as long, and one that swings gives its mean. A rise from one length to the next is steep if each usual dose's length adds over 0.15 atoms a nm², and over a quarter of the usual growth. Growth doesn't count as self-limited where that part passes 45 atoms a nm² (80 for the precursor on a metal, with a co-reactant of Si or B, or with one of Al or Zn where the precursor alone deposits under 0.15) with or after a steep rise, even if it then levels off. Where the hundredfold dose gave under 45, but over 13.5 and over 22.5 times the usual growth, a dose 1,000 times as long was run too, which counts only if its own rise is steep. All those runs start from the clean face, which a longer dose can poison sooner, so a rise can be missed. The amounts are given up to 400 °C, and not for the further runs. All four functionals put every checked deposition from a halide, a carbonyl or RuO4 too far uphill, by about half of its enthalpy's mean size, so a lack of growth, or etching, may be false even where they agree.", "doubt": "As the precursor lands, a ligand already lets go of much of its hold on the metal, so its binding includes that, and its first barriers aren't those of the whole molecule. Whether a search finds such a form is partly chance, and can make similar precursors' binding differ by over 2 eV. The precursor's carbon has no sink in the model's main runs, so any that stays shuts the face, and limits the growth by assumption. A lack of deposition by the precursor alone, or a window's upper end, is therefore no sign that it's stable. In the other limit, if its carbon can also become graphite with no barrier, which may be too easy, the precursor alone first goes on depositing at 125 °C in rev-vdW-DF2. Only bare C atoms and chains become graphite, so any other fragments can jam the face, and delay that by over 100 K.", "rev-vdW-DF2": {"outcomes": {"50 to 275 °C": "no growth of Mo, with solid MoC favoured", "300 to 475 °C": "no growth of Mo, with solid C favoured", "500 to 650 °C": "no growth of Mo, with solid MoC favoured"}, "°C": [100, 150, 200, 250, 300, 350, 400], "Mo in a cycle": [0, 0, 0, 0, 0.012, 0.017, 0.019], "Mo from the precursor alone, with no sink for its carbon": [0.028, 0, 0, 0, 0, 0, 0], "Mo from the precursor alone, if its residues can form solids, and its carbon graphite, with no barrier": [0.13, 3.5, 5.6, 1800, 140000, 130000, 130000], "C left in broken ligands by its first dose": [9.1, 14, 14, 14, 14, 14, 14], "at_400_°C_where_the_cycles_give_no_growth": {"left_on_each_nm2": {"I*": 7.1, "C2*": 6.6, "C*": 0.91}, "most_limiting_step": "CH2CH* + H* → C2H4*, in the dose and purge of H2. Its barrier on the bare face is 0.91 eV. Made ten times faster both ways, it raises the growth a few cycles later from 0.019 to 0.081, the most of 19 tried that pile up no residue. Over the last 20 of 200 more cycles the mean growth is 0.081 with that haste, and 0.019 without."}}, "r²SCAN+rVV10": {"outcomes": {"50 to 650 °C": "no growth of Mo, with solid MoC favoured"}, "°C": [100, 150, 200, 250, 300, 350, 400], "Mo in a cycle": [0, 0, 0, 0, 0.0097, 0.023, 0.032], "Mo from the precursor alone, with no sink for its carbon": [0, 0, 0, 0, 0, 0, 0], "Mo from the precursor alone, if its residues can form solids, and its carbon graphite, with no barrier": [0, 3.4, 3.5, 8.1, 1800, 130000, 130000], "C left in broken ligands by its first dose": [8.7, 11, 14, 14, 14, 14, 14], "at_400_°C_where_the_cycles_give_no_growth": {"left_on_each_nm2": {"I*": 7.1, "C2*": 6.6, "C*": 0.71}, "most_limiting_step": "CH2CH* + H* → C2H4*, in the dose and purge of H2. Its barrier on the bare face is 0.99 eV. Made ten times faster both ways, it raises the growth a few cycles later from 0.032 to 0.11, the most of 21 tried that pile up no residue. Over the last 20 of 200 more cycles the mean growth is 0.11 with that haste, and 0.032 without."}}, "optB88-vdW": {"outcomes": {"50 to 150 °C": "no growth of Mo, with solid MoC favoured", "175 to 575 °C": "no growth of Mo, with solid C favoured", "600 °C": "self-limited growth, with solid C favoured", "625 to 650 °C": "self-limited growth, with solid MoC favoured"}, "°C": [100, 150, 200, 250, 300, 350, 400], "Mo in a cycle": [0, 0, 0, 0, 0.0072, 0.011, 0.025], "Mo from the precursor alone, with no sink for its carbon": [0, 0, 0, 0, 0, 0, 0], "Mo from the precursor alone, if its residues can form solids, and its carbon graphite, with no barrier": [2.7, 3.7, 780, 15000, 120000, 130000, 130000], "C left in broken ligands by its first dose": [14, 14, 14, 14, 14, 14, 14], "at_400_°C_where_the_cycles_give_no_growth": {"left_on_each_nm2": {"I*": 7.1, "C2*": 6.5, "C*": 1.1}, "most_limiting_step": "CH2CH* + H* → C2H4*, in the dose and purge of H2. Its barrier on the bare face is 0.92 eV. Made ten times faster both ways, it raises the growth a few cycles later from 0.025 to 0.056, the most of 21 tried that pile up no residue. Over the last 20 of 200 more cycles the mean growth is 0.056 with that haste, and 0.025 without."}}, "RPBE": {"outcomes": {"50 to 75 °C": "no growth of Mo, with solid Mo2C favoured", "100 to 450 °C": "no growth of Mo, with solid C favoured", "475 to 650 °C": "self-limited growth, with solid Mo2C favoured"}, "°C": [100, 150, 200, 250, 300, 350, 400], "Mo in a cycle": [0, 0, 0, 0, 0, 0.02, 0.064], "Mo from the precursor alone, with no sink for its carbon": [0, 0, 0, 0, 0, 0, 0], "Mo from the precursor alone, if its residues can form solids, and its carbon graphite, with no barrier": [4.9, 120, 2100, 20000, 110000, 130000, 130000], "C left in broken ligands by its first dose": [12, 12, 12, 12, 12, 12, 12], "at_400_°C_where_the_cycles_give_no_growth": {"left_on_each_nm2": {"C2*": 5.4, "I*": 5.3, "C*": 0.99}, "most_limiting_step": "C2H2* → C2H2(g), in the dose and purge of H2. Its barrier on the bare face is 3.41 eV. Made ten times faster both ways, it raises the growth a few cycles later from 0.064 to 0.17, the most of 21 tried that pile up no residue. Over the last 20 of 200 more cycles the mean growth is 0.17 with that haste, and 0.064 without."}}, "rev-vdW-DF2, if every adsorbate crowds every other": {"50 to 100 °C": "no growth of Mo, with solid MoC favoured", "125 °C": "no growth of Mo, with solid C favoured", "150 to 250 °C": "no growth of Mo, with solid MoC favoured", "275 to 500 °C": "no growth of Mo, with solid C favoured", "525 to 650 °C": "no growth of Mo, with solid MoC favoured"}, "rev-vdW-DF2, if a metal atom can join or leave the film with one halogen, as at a kink": {"50 to 275 °C": "no growth of Mo, with solid MoC favoured", "300 to 475 °C": "no growth of Mo, with solid C favoured", "500 to 650 °C": "no growth of Mo, with solid MoC favoured"}}, "one_simulated_cycle": {"about": "Cycle 3 of rev-vdW-DF2's simulation at 400 °C, on each nm². Only the largest amounts are given.", "doses": [{"dose": "Mo(CH2CHCHCH2)3", "gases_given_off_less_taken_up": {"H2(g)": 0.14, "Mo(CH2CHCHCH2)3(g)": -0.019, "CH2CHCHCH2(g)": 0.013}, "left_after_its_purge": {"I*": 7.1, "C2*": 6.7, "C*": 0.86}}, {"dose": "HI", "gases_given_off_less_taken_up": {"HI(g)": -56, "H2(g)": 28, "I2(g)": 28, "I(g)": 0.53}, "left_after_its_purge": {"I*": 7.1, "C2*": 6.7, "C*": 0.86}}, {"dose": "H2", "gases_given_off_less_taken_up": {"H2(g)": -0.18, "C2H4(g)": 0.082, "HI(g)": 0.013, "C2H2(g)": 0.0075}, "left_after_its_purge": {"I*": 7.1, "C2*": 6.6, "C*": 0.91}}]}, "simulated_window_up_to_400_°C": {"rev-vdW-DF2": "none", "r²SCAN+rVV10": "none", "optB88-vdW": "none", "RPBE": "none", "agreement": "No functional has one.", "rev-vdW-DF2, if every adsorbate crowds every other": "none", "rev-vdW-DF2, if a metal atom can join or leave the film with one halogen, as at a kink": "none"}}